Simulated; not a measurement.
{"formula": "SnS", "space_group": "Cmcm", "property": "electric field gradients and quadrupole couplings", "method": {"name": "r²SCAN+rVV10", "program": "dft", "known_error": "In our tests on 74 crystals, 83 quadrupole couplings of various elements lay typically 10% from the measured ones, and within 25% four times in five, though small ones can be far off."}, "notes": ["The gradients are for atoms at rest. Vzz is the tensor's principal value of largest size. A coupling is the size of eQVzz/h, for the isotope's tabulated quadrupole moment Q (Stone, IAEA, INDC(NDS)-0833, 2021).", "Spin–orbit coupling is left out, which can move the gradients at and beside Sn. In our tests it moved some heavy elements' by next to nothing, and Bi's in Bi₂Se₃ by over half.", "The remaining notes are on the crystal's structure and ground state.", "A real form can lie above another if it is made at high pressure or temperature. DFT can also misrank two forms, as r²SCAN puts rutile above anatase, and hcp Co above bcc."], "caution": "Some of these results are doubtful; see the notes after them.", "values": {"sites": {"Sn": {"Vzz_1e21_V_per_m2": -16.8, "asymmetry": 0.08}, "S": {"Vzz_1e21_V_per_m2": 0.063, "asymmetry": 0.9, "Vzz_axis": "along b (towards a neighbouring Sn)", "isotope": "33S", "quadrupole_coupling_size_MHz": 0.105, "highest_NQR_line_MHz": 0.059}}}, "structure": {"cell": {"a": 4.062, "b": 11.566, "c": 4.063}, "sites": [["Sn", "4c", 0, 0.1251, 0.25], ["S", "4c", 0, 0.3476, 0.25]], "relaxed_in": "r²SCAN+rVV10", "starting_structure": "a measured one from the Crystallography Open Database"}, "ground_state": {"method": "r²SCAN+rVV10", "program": "dft", "energy_above_hull_meV_per_atom": 23, "magnetic_order": "none"}, "notes_on_the_results": {"notes": ["By Löwdin's projections, S's p orbital along the axis of Vzz holds 1.52 electrons, and the two across it 1.55 each on average. These counts move charge from anions to cations, so they compare only between sites with like neighbours, and to about 0.03 electron. So small an imbalance says little about the gradient.", "Where the asymmetry is near 1, Vzz's sign and axis say little.", "The remaining notes are on the crystal's structure and ground state.", "The crystal lies 23 meV per atom above another structure of this formula, a measured one (COD 8104281) in space group Pnma.", "In r²SCAN+rVV10, a gap as narrow as this crystal's is often half the real one, or less."]}, "run_times": {"this_property": ["r²SCAN+rVV10 single point with electric field gradients (4 atoms, 400 k-points): 5 s on 4 vCPUs (AMD EPYC).", "r²SCAN+rVV10 single point (4 atoms, 400 k-points): 7 s on 4 vCPUs (AMD EPYC).", "Together these used 48 vCPU-seconds."]}}